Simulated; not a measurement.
{"formula": "V2GeC", "space_group": "P6_3/mmc", "property": "the elastic constants, and the bulk, shear and Young's moduli", "method": {"name": "small strains, starting from the crystal as relaxed in BEEF-vdW", "program": "VASP 6.6.1", "run_in": "BEEF-vdW", "as_run": ["VASP strained the relaxed crystal, in BEEF-vdW."], "in_general": "The cell is strained slightly along each independent direction, its atoms are relaxed, and the elastic constants are read from the stresses, in the ground state's own method and magnetic order. The moduli are Hill's means for a dense polycrystal at 0 K. They say how a perfect crystal gives at first, and nothing of when it yields or breaks. Our DFT code, VASP or ABINIT gives the forces and stresses, and our own scripts fit the constants to them. Outside our DFT code they also relax the atoms, and they correct VASP's stress for its cutoff."}, "notes": ["VASP strained the relaxed crystal, in BEEF-vdW."], "values": {"bulk_modulus_in_GPa": 178, "shear_modulus_in_GPa": 101, "Young's_modulus_in_GPa": 256}, "structure": {"cell": {"a": 3.006, "c": 12.228}, "sites": [["V", "4f", "1/3", "2/3", 0.5877], ["Ge", "2c", "1/3", "2/3", 0.25], ["C", "2a", 0, 0, 0]], "relaxed_in": "BEEF-vdW", "starting_structure": "a calculated one from the Materials Project"}, "notes_on_the_results": {"notes": ["Elastic constants in GPa (atoms relaxed under strains of about 2%, x along a and y in the plane of a and b): C₁₁ = 286, C₁₂ = 116, C₁₃ = 130, C₃₃ = 279, C₄₄ = 142.", "A polycrystal, by Hill's mean: bulk modulus 178 GPa, shear modulus 101 GPa, Young's modulus 256 GPa, Poisson's ratio 0.26."]}, "run_times": {"this_calculation": ["The learned potential PET-OMat, finite-difference Hessian to precondition DFT's relaxation, 4 runs (8 atoms): 8 s each on 4 vCPUs (Intel Xeon), summing to 32 s.", "VASP, BEEF-vdW relaxation in a fixed cell for the elastic constants, 4 runs (8 atoms, 2,904 k-points): from 7.7 min to 64 min (both of those: 3 steps) on 16 vCPUs (AMD EPYC), summing to 1.8 h.", "Together these used 29 vCPU-hours."]}}